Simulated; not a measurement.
{"formula": "Ba2PbCeO6", "space_group": "R-3", "property": "spin–orbit splittings at the band edges", "method": {"name": "r²SCAN with spin–orbit coupling", "program": "dft", "known_error": "In our tests on 11 semiconductors with no atom heavier than tellurium, r²SCAN's split-off energies were typically 5% under the measured ones (in Carrier and Wei, arXiv:cond-mat/0403409), while its gaps are usually too narrow, and its spin splittings have had only one test against measurement (Sakano et al., arXiv:1205.3005)."}, "notes": ["The bands, and so the gap, were made self-consistent with spin–orbit coupling, with no atom moved.", "The crystal has an inversion, which with time reversal keeps every level twofold, so no band's spins are split.", "Coordinates of k are in the reciprocal axes of the conventional cell.", "The remaining notes are on the crystal's structure and ground state.", "The gap in r²SCAN is typically 20 to 30% too narrow, by our tests.", "With spin–orbit coupling a gap in r²SCAN is usually too narrow, so it needn't be nearer the real one than the gap without."], "caution": "The crystal's structure or ground state is in some doubt; see the notes after the results.", "structure": {"cell": {"a": 6.175, "c": 14.948}, "sites": [["Ba", "6c", 0, 0, 0.249], ["Pb", "3a", 0, 0, 0], ["Ce", "3b", 0, 0, 0.5], ["O", "18f", 0.0046, 0.447, 0.7496]], "relaxed_in": "r²SCAN", "starting_structure": "a calculated one from the Materials Project"}, "values": {"r²SCAN_gap_without_the_coupling_eV": 2.5, "r²SCAN_gap_with_the_coupling_eV": 2.34, "valence_top_at": "zone-boundary point k = (0, 0, 1.5)", "conduction_bottom_at": "zone-boundary point k = (0, 0, 1.5)", "valence_spin_splitting_meV": 0, "valence_spin_splitting_coefficient_α_eV_Å": 0, "conduction_spin_splitting_meV": 0, "conduction_spin_splitting_coefficient_α_eV_Å": 0}, "ground_state": {"method": "r²SCAN", "program": "dft", "energy_above_hull_meV_per_atom": 0, "magnetic_order": "none"}, "notes_on_the_results": {"notes": ["Without the coupling, neither edge is a threefold level that lies clear of the other bands, so no split-off energy is given.", "The remaining notes are on the crystal's structure and ground state.", "Learned potentials relaxed some other structures of this formula and put them higher, and DFT didn't calculate them, so one may still be lower."]}, "run_times": {"this_property": ["r²SCAN+SOC single point with band energies (10 atoms, 4×4×4 k-mesh, with a search for the band edges over many further k-points): 7 s on 16 vCPUs (AMD EPYC)."]}}